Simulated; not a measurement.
{"formula": "La2MgZnTe5", "space_group": "Cmc2_1", "property": "effective masses", "method": {"name": "r²SCAN+rVV10 without spin–orbit coupling or phonons, as the bare bands' conductivity masses, averaged over each edge's carriers at 300 K", "program": "The DFT code and BoltzTraP2 26.3.1", "known_error": "In our tests against HSE06 with spin–orbit coupling, r²SCAN's mean masses were 8% off for the electrons of 12 semiconductors and 13% off for the holes of nine, which were mostly too light."}, "notes": ["A carrier's mass is the harmonic mean over directions.", "The distance to the next band is the least at one k-point, among the states within 0.1 eV of the edge.", "Spin–orbit coupling on its heavy atoms can change the masses markedly.", "Coordinates of k are in the reciprocal axes of the conventional cell.", "The remaining notes are on the crystal's structure and ground state.", "Without spin–orbit coupling, a narrow gap in r²SCAN+rVV10 of a compound of Sb, Te, Hg or Tl can be too wide as well as too narrow.", "With spin–orbit coupling a gap in r²SCAN+rVV10 is usually too narrow, so it needn't be nearer the real one than the gap without."], "structure": {"cell": {"a": 4.366, "b": 19.011, "c": 12.95}, "sites": [["La", "4a", 0, 0.1132, 0], ["La", "4a", 0, 0.1307, 0.3839], ["Mg", "4a", 0, 0.2025, 0.6738], ["Zn", "4a", 0, 0.4367, 0.2318], ["Te", "4a", 0, 0.0468, 0.6246], ["Te", "4a", 0, 0.2861, 0.0231], ["Te", "4a", 0, 0.3103, 0.3335], ["Te", "4a", 0, 0.3544, 0.688], ["Te", "4a", 0, 0.4977, 0.9078]], "relaxed_in": "r²SCAN+rVV10", "starting_structure": "a calculated one from the Alexandria database"}, "values": {"electron_mass_mₑ": 0.98, "electron_masses_by_direction_mₑ": {"along a": 0.5, "along c": 1.9, "along b": 2.0}, "electron_density_of_states_mass_mₑ": 1.6, "effective_density_of_conduction_states_at_300_K_per_cm3": 5.1e+19, "conduction_bottom_at": "near k = (0, 1, 0.17)", "distance_to_the_next_conduction_band_eV": 0.0, "hole_mass_mₑ": 0.72, "hole_masses_by_direction_mₑ": {"along b": 0.39, "along c": 1.1, "along a": 1.4}, "hole_density_of_states_mass_mₑ": 0.8, "effective_density_of_valence_states_at_300_K_per_cm3": 1.8e+19, "valence_top_at": "Γ", "distance_to_the_next_valence_band_eV": 0.05}, "ground_state": {"method": "r²SCAN+rVV10", "program": "dft", "energy_above_hull_meV_per_atom": 21, "magnetic_order": "none"}, "run_times": {"this_property": ["r²SCAN+rVV10 single point with band energies, 6 runs (18 atoms, 20 k-points): from 17 s (bands at 28 k-points) to 4.0 min (bands at 320 k-points) on 16 vCPUs, summing to 11 min.", "r²SCAN+rVV10 single point with band energies (18 atoms, 20 k-points, bands at 1 k-point): 20 s on 4 vCPUs (AMD EPYC).", "BoltzTraP2, band interpolation and Boltzmann transport (18 atoms, 7 bands, 529 irreducible k-points): 13 s on 4 vCPUs (AMD EPYC).", "Together these used 3.0 vCPU-hours."]}}